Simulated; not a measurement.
{"formula": "Si2Se", "space_group": "Cmcm", "property": "lattice thermal conductivity", "of": {"temperature_K": 600}, "method": {"name": "the phonons' Boltzmann equation with three-phonon, four-phonon and isotope scattering but none by electrons, and wave-like tunnelling between branches, on forces from r²SCAN+rVV10", "program": "The DFT code, phono3py 4.13 and FourPhonon 1.3, with our own scripts for the force constants", "known_error": "In our test of r²SCAN+rVV10 near 300 K on 14 crystals of layers or chains, and none of molecules, it was typically a factor of 1.4 from the measured value, and mostly too high. None of those was a metal or a magnet, or held hydrogen."}, "notes": ["The conductivity is a mean over directions, for the perfect lattice as it is at 0 K, whether or not that survives to this temperature.", "The force constants were fitted to the forces in 156 randomly displaced supercells, without the long-range forces of Born charges, which need a gap.", "Across weak bonds the value is the least sure: in three layered crystals, other random supercells moved it by 11 to 24%, and the ratio of the best direction to the worst by up to 37%.", "The strongest bonds set the cubic forces' share, which says little of a loosely held atom.", "The carriers' medians are weighted by the heat that each mode carries, and that of the free path needn't be the product of the other two. These medians follow whichever modes still carry the heat, so more scattering can raise them.", "The carriers' speed along a direction is only its part that way, and the figures that name no direction are of the mean.", "Branches are counted from the lowest at each wavevector.", "The phonons' mesh has 1,938 wavevectors, and a listed mode's share of the heat is that of all its equivalent wavevectors together. The modes nearest Γ also stand for the longer waves that the mesh misses, so their shares, and those of the lowest frequencies, depend on the mesh. The four-phonon rates are sampled at random, so the lifetime and share of a mode that is scattered mostly that way can be far off.", "Tunnelling between branches is in the conductivity, and is left out of the shares of the heat and of the medians.", "The grains' walls are taken to scatter every phonon. The values by axis within one grain have the bulk crystal's tunnelling.", "An element's sites are numbered in the order in which the structure lists them.", "The heat capacity and the diffusivity too are the vibrations' alone.", "The supercells' electrons are smeared by 0.2 eV, which weakens any anomaly that comes from the Fermi surface.", "Wavevectors q are in the reciprocal axes of the conventional cell. After ≡ comes the shortest equivalent one."], "caution": "The crystal's structure or ground state is in some doubt; see the notes after the results.", "values": {"conductivity_W_per_m_K": 9.2, "conductivity_by_axis_W_per_m_K": {"a": 12, "b": 1.0, "c": 14}, "isotopically_pure_conductivity_W_per_m_K": 9.4, "conductivity_in_100_nm_grains_W_per_m_K": 6.5, "conductivity_by_axis_within_one_100_nm_grain_W_per_m_K": {"a": 9.4, "b": 0.57, "c": 9.6}, "frequency_below_which_heat_is_carried_in_100_nm_grains_cm-1": {"50%": 108, "90%": 235}, "percent_of_heat_by_the_lowest_three_branches_in_100_nm_grains": 36, "lattice_thermal_diffusivity_mm2_per_s": 5.3, "isochoric_heat_capacity_MJ_per_m3_K": 1.73, "heat_carriers": {"median_free_path_nm": 22, "median_speed_km_per_s": 3.1, "median_lifetime_ps": 6.8, "percent_of_heat_capacity_that_carries_half_the_heat": 4.5}, "heat_carriers_along_the_best_direction": {"median_speed_km_per_s": 2.9, "median_lifetime_ps": 8.7, "percent_of_heat_capacity_that_carries_half_the_heat": 2.0}, "heat_carriers_along_the_worst_direction": {"median_speed_km_per_s": 1.5, "median_lifetime_ps": 38, "percent_of_heat_capacity_that_carries_half_the_heat": 0.09}, "frequency_below_which_heat_is_carried_cm-1": {"50%": 91, "90%": 195}, "percent_of_heat_by_frequency_cm-1": {"0 to 50": 31, "50 to 100": 25, "100 to 150": 23, "150 to 200": 11, "200 to 250": 3, "250 to 300": 2, "over 300": 4}, "percent_of_heat_by_branch": {"1": 13, "2": 17, "3": 19, "4": 9, "5": 10, "6": 6, "7 to 18": 27}, "modes_that_carry_the_most_heat": [{"branch": 3, "at": "q = (0, 0, 1/19)", "equivalent_wavevectors": 2, "frequency_cm-1": 33, "speed_km_per_s": 6.5, "lifetime_ps": 130, "percent_of_heat": 3.5}, {"branch": 2, "at": "q = (1/17, 0, 0)", "equivalent_wavevectors": 2, "frequency_cm-1": 13, "speed_km_per_s": 2.6, "lifetime_ps": 460, "percent_of_heat": 2.0}, {"branch": 1, "at": "q = (0, 0, 1/19)", "equivalent_wavevectors": 2, "frequency_cm-1": 12, "speed_km_per_s": 2.5, "lifetime_ps": 420, "percent_of_heat": 1.7}, {"branch": 3, "at": "q = (1/17, 0, 1/19)", "equivalent_wavevectors": 4, "frequency_cm-1": 37, "speed_km_per_s": 5.5, "lifetime_ps": 46, "percent_of_heat": 1.6}, {"branch": 3, "at": "q = (1/17, 1/3, 1/19)", "equivalent_wavevectors": 8, "frequency_cm-1": 41, "speed_km_per_s": 5.0, "lifetime_ps": 28, "percent_of_heat": 1.5}, {"branch": 3, "at": "q = (0, 1/3, 1/19)", "equivalent_wavevectors": 4, "frequency_cm-1": 38, "speed_km_per_s": 5.7, "lifetime_ps": 38, "percent_of_heat": 1.5}, {"branch": 2, "at": "q = (2/17, 0, 1/19)", "equivalent_wavevectors": 4, "frequency_cm-1": 40, "speed_km_per_s": 4.1, "lifetime_ps": 49, "percent_of_heat": 0.8}, {"branch": 2, "at": "q = (1/17, 0, 1/19)", "equivalent_wavevectors": 4, "frequency_cm-1": 29, "speed_km_per_s": 3.7, "lifetime_ps": 49, "percent_of_heat": 0.8}], "heat_capacity_weighted_anharmonic_linewidth_percent_of_frequency": 1.5, "cubic_forces_at_classical_thermal_displacements_percent_of_harmonic": 22, "four_phonon_percent_of_heat_carrying_phonons_scattering": 21, "tunnelling_percent_of_conductivity": 1}, "structure": {"cell": {"a": 3.909, "b": 19.45, "c": 3.606}, "sites": [["Si", "4c", 0, 0.0371, 0.25], ["Si", "4c", 0, 0.6048, 0.25], ["Se", "4c", 0, 0.3201, 0.25]], "relaxed_in": "r²SCAN+rVV10", "starting_structure": "a calculated one from the Alexandria database"}, "ground_state": {"method": "r²SCAN+rVV10", "program": "dft", "energy_above_hull_meV_per_atom": 53, "magnetic_order": "none"}, "notes_on_the_results": {"notes": ["In r²SCAN+rVV10 the crystal has no gap, or one of under 0.1 eV. Heat that electrons carry, which is most of a good metal's, is left out, and so is their scattering of phonons. In our test, InAs, InSb and black phosphorus, whose calculated gaps are under 0.1 eV, came within 13% of their measured conductivities. Cu, TiC and θ-TaN came within 15% of the lattice's part in published calculations that have that scattering, but W was 4 times as high. Al was about 2 to 3.5 times as high as published even without it. TiN, HfN, TaC and NbC, which were checked for their high values, were 4 to 9 times as high as published lattice parts.", "The conductivity would be 39% higher without four-phonon scattering, and 7% lower in the relaxation-time approximation.", "Our own correction for the longest sound waves, which phono3py's mesh samples poorly, gives 6% of the conductivity.", "By the fitted force constants, the lowest optical mode at Γ is 63 cm⁻¹, moving the atoms mostly along a, with 100% of its kinetic energy on Se; and the lowest mode of the waves that double the cell, at the zone-boundary point q = (1, 0, 0) ≡ (0, 1, 0), is 25 cm⁻¹, moving the atoms mostly along a, with 53% of its kinetic energy on Se and 47% on Si (24% on Si1 and 23% on Si2). Under 40 cm⁻¹ the fit can be off by tens of cm⁻¹, and can hide a weak instability.", "A separate calculation of its harmonic spectrum, by frozen waves, found no imaginary mode at its own wavevectors.", "The remaining notes are on the crystal's structure and ground state.", "The ground state's bands, in r²SCAN+rVV10, touch or overlap only slightly, and that functional can close a real gap."]}, "run_times": {"this_property": ["Drawing of randomly displaced supercells: 1 s on 4 vCPUs (Intel Xeon).", "r²SCAN+rVV10 single point, 160 runs: from 7 s (18 atoms, 45 k-points) to 36 s (30 atoms, 72 k-points) on 16 vCPUs, summing to 41 min.", "phono3py and FourPhonon, phonon Boltzmann transport with three-phonon scattering and randomly sampled four-phonon processes, after a fit of force constants to given forces (6 atoms, 1,938 three-phonon q-points): 6.1 min on 16 vCPUs (AMD EPYC).", "Together these used 13 vCPU-hours."]}}